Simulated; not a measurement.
{"formula": "Sc2Mg2AgAu2Zn", "space_group": "P-4m2", "property": "relaxed structure and formation energy", "method": {"name": "r²SCAN", "program": "our DFT code", "known_error": "On alloys and other crystals with few anions or none in our tests, it missed measured formation enthalpies by 0.05 eV per atom and volumes by 1.5% on average. Its competing phases and elements may have used one too. Put on one zero, their energies agreed within 0.13 meV per atom in nine of ten, but about one magnetic run in fifty ended in another state."}, "notes": ["A learned potential took the relaxation's first steps, and DFT finished it. No distortion of lower symmetry was looked for, except any that an order of spins or orbitals brings, so the crystal may be unstable against one.", "The values with spin–orbit coupling rest on a further run, with no atom moved. All the others leave it out. In our tests on six compounds, our DFT code and VASP differed by 0.01 eV per atom on average in the coupling's effect on the formation energy.", "The hull is built from a list of measured and predicted phases of these elements, in the same method. Most of those were relaxed by a learned potential and then loosely by DFT, which in a few left the potential's cell as it was.", "In our tests the cohesive energies of 22 transition metals missed by 0.4 eV per atom on average, and a compound carries its elements' errors in proportion.", "The states at the Fermi level are averaged over about 0.1 eV.", "A label such as Au1 counts that element's sites, in the structure's order.", "The formation energy is relative to hcp Sc (ferromagnetic in r²SCAN, unlike the real metal; the moments lower that metal by about 40 meV per Sc atom), hcp Mg, fcc Ag, fcc Au and hcp Zn.", "Our list of phases has no other structure of this formula, so none was compared."], "values": {"formation_energy_eV_per_atom": -0.555, "energy_above_hull_meV_per_atom": 3, "cohesive_energy_eV_per_atom": 3.39, "band_gap_eV": 0.0, "states_at_fermi_level_per_eV_per_atom": 0.53, "unenhanced_sommerfeld_coefficient_mJ_per_K2_per_mol_of_atoms": 1.25, "density_g_per_cm3": 8.04, "volume_Å3_per_atom": 18.21, "magnetic_order": "none", "formation_energy_with_spin_orbit_eV_per_atom": -0.572, "band_gap_with_spin_orbit_eV": 0.0, "states_at_fermi_level_with_spin_orbit_per_eV_per_atom": 0.52, "dimensions_of_bonding": 3, "is_polar": false, "nearest_neighbours_Å": {"Sc–Au": 2.85, "Sc–Zn": 2.85, "Mg–Ag": 2.87, "Mg–Au": 2.87}, "neighbours": {"Sc": "4 Au (2 at 2.85 and 2 at 2.89 Å), 2 Zn at 2.85 Å, 2 Ag at 2.89 Å and 6 Mg (1 at 3.28, 4 at 3.32 and 1 at 3.34 Å)", "Mg": "4 Au at 2.87 Å, 2 Zn at 2.87 Å, 2 Ag at 2.87 Å and 6 Sc (1 at 3.28, 4 at 3.32 and 1 at 3.34 Å)", "Ag": "4 Mg at 2.87 Å, 4 Sc at 2.89 Å and 6 Au (2 at 3.31 and 4 at 3.32 Å)", "Au1": "4 Mg at 2.87 Å, 4 Sc at 2.89 Å, 2 Zn at 3.31 Å and 4 Ag at 3.32 Å", "Au2": "4 Sc at 2.85 Å, 4 Mg at 2.87 Å, 2 Ag at 3.31 Å and 4 Zn at 3.32 Å", "Zn": "4 Sc at 2.85 Å, 4 Mg at 2.87 Å and 6 Au (2 at 3.31 and 4 at 3.32 Å)"}, "lowest_mixture_of_other_formulas": [{"formula": "MgAg", "space_group": "Pm-3m", "share_of_atoms": 0.25, "formation_energy_eV_per_atom": -0.211, "structure_is_from": "the Materials Project"}, {"formula": "Sc3MgAu4", "space_group": "R-3m", "share_of_atoms": 0.25, "formation_energy_eV_per_atom": -0.823, "structure_is_from": "Alexandria"}, {"formula": "ScZn2", "space_group": "P6/mmm", "share_of_atoms": 0.188, "formation_energy_eV_per_atom": -0.407, "structure_is_by_analogy": true}, {"formula": "ScMgAu", "space_group": "Pnma", "share_of_atoms": 0.188, "formation_energy_eV_per_atom": -0.667, "structure_is_from": "OQMD"}, {"formula": "ScMgAu2", "space_group": "Fm-3m", "share_of_atoms": 0.125, "formation_energy_eV_per_atom": -0.781, "structure_is_from": "the Materials Project"}], "energy_above_that_mixture_meV_per_atom": 3}, "structure": {"cell": {"a": 4.691, "c": 6.621}, "sites": [["Sc", "2g", 0, 0.5, 0.2543], ["Mg", "2g", 0, 0.5, 0.7493], ["Ag", "1a", 0, 0, 0], ["Au", "1b", 0.5, 0.5, 0], ["Au", "1d", 0, 0, 0.5], ["Zn", "1c", 0.5, 0.5, 0.5]], "relaxed_in": "r²SCAN", "before_relaxation": {"source": "a calculated one from the Open Quantum Materials Database", "space_group": "P-4m2", "cell": {"a": 4.725, "c": 6.676}, "sites": [["Sc", "2g", 0, 0.5, 0.2544], ["Mg", "2g", 0, 0.5, 0.7487], ["Ag", "1a", 0, 0, 0], ["Au", "1b", 0.5, 0.5, 0], ["Au", "1d", 0, 0, 0.5], ["Zn", "1c", 0.5, 0.5, 0.5]]}}, "notes_on_the_results": {"notes": ["No lower state came from starting with parallel or opposed spins."]}, "run_times": {"relaxation_and_ground_state": ["The learned potential PET-MAD, first guess at the structure, which DFT may not use (8 atoms): 9 s on 4 vCPUs (Intel Xeon).", "Our DFT code, r²SCAN single point, 10 runs: from 10 s (8 atoms, 216 k-points, light settings) to 41 s (16 atoms, 128 k-points, spin-polarised, light settings) on 4 vCPUs (AMD EPYC), summing to 3.6 min.", "Our DFT code, r²SCAN single point, 2 runs (16 atoms, spin-polarised, light settings): 20 s (128 k-points) and 24 s (108 k-points) on 16 vCPUs (AMD EPYC).", "Our DFT code, r²SCAN relaxation (8 atoms, 256 k-points, 5 steps): 29 s on 4 vCPUs (AMD EPYC).", "Our DFT code, r²SCAN relaxation (8 atoms, 640 k-points, 4 steps): 15 s on 16 vCPUs (AMD EPYC).", "Our DFT code, r²SCAN single point with band energies (8 atoms, 294 k-points, bands at 157 k-points): 27 s on 4 vCPUs (AMD EPYC).", "Our DFT code, r²SCAN single point with density of states (8 atoms, 108 k-points, 864-point k-mesh for the density of states): 19 s on 4 vCPUs (AMD EPYC).", "Our DFT code, r²SCAN+SOC single point with density of states (8 atoms, 108 k-points, 864-point k-mesh for the density of states): 24 s on 16 vCPUs (AMD EPYC).", "Together these used 42 vCPU-minutes."]}}